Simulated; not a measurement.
{"property": "binding energies and charge levels of a defect pair", "host": "zinc-blende InP", "formula": "InP", "space_group": "F-43m", "defect": "C on a site of P next to S on a site of P", "symbol": "C_P–S_P", "method": "The defects' values and the gaps are calculated by DFT, and not measured. The main ones are the hybrid HSE06's, with r²SCAN's beside them where those were obtained. The program is the DFT code, a plane-wave PAW code, at 420 eV, with one mean-value k-point in each supercell. In every functional the cell is held at r²SCAN's lattice, and the host's sites and the distances between them are r²SCAN's. At each charge r²SCAN relaxed many starts in the small cell (sites, bonds made or broken, spins and random moves), and the best of those in the main cell. HSE06 then relaxed the best few at the charges that might be stable, with further starts where a carrier might settle on one atom. In the main cell the lowest states' energies add r²SCAN's change from that k-point to a 2×2×2 mesh. Charged cells have Kumagai and Oba's correction (Phys. Rev. B 89, 195205), by our own code, with the static permittivity. Band edges are the perfect crystal's in the same functional, a hybrid's from a coarse mesh plus r²SCAN's change to a fine one, and they aren't shifted to the measured gap. As a check of the size, r²SCAN's lowest structures were relaxed again in the large cell. There is no spin–orbit coupling, dispersion term or vibrational energy. Each run's spin is collinear and fixed. Open shells with no net spin were tried only on dangling bonds in a covalent crystal, or where some moments had turned over by themselves. Holes on separate anions were mostly tried only with parallel spins, so their net spin is undecided.", "known_error": "Against 60 measured levels of pairs, most of them in Si and none a deep one in an oxide, this method's HSE06 missed by 0.09 eV on average and by at most 0.42, so close levels or spins may be in the wrong order, and 14 of the 60 came out metastable or at or beyond a band's edge. Against 18 measured binding energies HSE06 missed by 0.21 eV on average and by at most 0.74, nearly always binding too strongly. Other functionals' values weren't checked against measurements. Levels in wide-gap oxides and nitrides are probably less sure, since they move with the share of exact exchange. The large cell moved about 95% of r²SCAN's levels and bindings by 0.09 eV or less, though it tends to move a layered host's further. Searching 61 defects again, with three times the random moves, found a lower state in HSE06 for 5 of them, by 0.2 to 0.5 eV, and at 7 of 183 stable charges.", "definitions": "The two parts are nearest neighbours of their kinds of site, and an interstitial lies beside its partner or on an atom beside it. A binding energy is the separate parts' energy less the pair's, so it's positive where they attract. At a fixed charge the parts share it in the cheapest way that their counted states allow, which may leave a hole (h⁺) or an electron (e⁻) to the crystal. At a given Fermi level each has its own stable charge, and electrons come and go at that level. A neutral defect is the lowest of its neutral state and its charged ones with their carriers given to the crystal, at the band's edge or self-trapped. Each charge has the lowest sites, shape and spin that were found for it, so a level may join states on unlike sites. Levels are thermodynamic. Stable charges, structures and unlabelled values are HSE06's. A level at or just beyond an edge is of a localised state, and may lie inside the real gap, above all where HSE06's is too narrow. Another functional's values are for the same charges, from its own valence band, and may lie outside its own gap. They're left out where no such state was obtained in it, or its lowest isn't counted. A state isn't counted if a carrier has over 30% of its weight spread on the far half of the atoms, so shallow, hydrogen-like levels are missing, and such a donor or acceptor shows as charged across the gap. Nor is one in which the host breaks down at an extreme charge, by joining its anions with more holes than the parts bring or by further atoms leaving their sites, though most that have a milder charge's shape do count, as do most pairs with v_O at +2. Such states weren't searched in full. A state's energy is its cell's less the perfect cell's, with its electrons exchanged at the valence band's top and no reservoir for its atoms. Its nearest atoms are in Å from its middle. An atom's moment is the spin in its share of the cell, which can be a neighbour's dangling bond's. A small v is a vacancy.", "notes_with_values_in_HSE06_unless_they_name_another_method": [], "band_gap_eV": {"HSE06": 1.35, "r2SCAN": 1.03}, "binding_energies": {"at_fixed_charge": [{"reaction": "C_P(-1) + S_P(+1) → C_P–S_P(0)", "binding_eV": {"HSE06": 0.31, "r2SCAN": 0.3, "r2SCAN_in_the_large_cell": 0.3}}], "by_fermi_level_in_HSE06": [{"fermi_level": "the valence band's top", "reaction": "C_P(-1) + S_P(+1) → C_P–S_P(0)", "binding_eV": {"HSE06": 0.31}}, {"fermi_level": "mid-gap", "reaction": "C_P(-1) + S_P(+1) → C_P–S_P(0)", "binding_eV": {"HSE06": 0.31}}, {"fermi_level": "the conduction band's bottom", "reaction": "C_P(-1) + S_P(+1) → C_P–S_P(0)", "binding_eV": {"HSE06": 0.31}}], "between_neutral_defects_in_HSE06": {"binding_eV": {"HSE06": 1.66}, "with_their_carriers_in_the_crystal": ["C_P(-1)", "S_P(+1)"]}, "further_apart_in_r2SCAN": {"charge": 0, "about": "Some pairings beyond nearest neighbours, on the nearest pair's kinds of site, each relaxed once at its spin, with no search. A negative energy means that it's bound more strongly.", "pairings": [{"sites_apart_Å": 5.91, "energy_above_the_nearest_pair_eV": {"r2SCAN": 0.08}}]}}, "stable_charges_in_HSE06": [0], "charge_transition_levels": [], "parts_alone": {"C_P": {"stable_charges_in_HSE06": [-1], "charge_transition_levels": []}, "S_P": {"stable_charges_in_HSE06": [1], "charge_transition_levels": []}}, "states": [{"method": "HSE06, with r²SCAN's change to the finer mesh in its energy", "charge": 0, "stable_for_fermi_levels_eV": [0.0, 1.35], "net_spin_μB": 0, "structure": "One C lies on a 4-fold site of P, with 4 In at 2.20 to 2.24 Å. One S lies on a 4-fold site of P, with 4 In at 2.63 to 2.77 Å. Those two atoms are 4.14 Å apart.", "energy_eV": {"HSE06": 361.149}, "of_which_Kumagai_Oba_correction_eV": 0, "nearest_atoms": ["C 1.46 0.00 -1.46", "S -1.46 0.00 1.46", "In 0.25 1.36 -0.25", "In 0.18 -1.27 -2.76", "In 2.76 -1.27 -0.18", "In 2.76 1.29 -2.76", "In 0.03 -1.53 3.00", "In -3.00 -1.53 -0.03", "In -3.00 1.51 3.00"]}], "search": {"charges_tried": [-2, -1, 0, 1, 2], "r2SCAN_relaxations_in_the_small_cell": 265, "r2SCAN_relaxations_in_the_main_cell": 20, "HSE06_relaxations": 1}, "host_crystal": {"lattice": "relaxed in r²SCAN", "primitive_cell_Å": ["2.9536 -2.9536 0.0000", "-2.9536 0.0000 -2.9536", "2.9536 2.9536 0.0000"], "atoms_Å": ["In 0.0000 0.0000 0.0000", "P 1.4768 -1.4768 -1.4768"], "static_permittivity_in_r2SCAN_xx_yy_zz": [12.7, 12.7, 12.7], "supercells": {"small": {"atoms": 64, "nearest_image_Å": 11.8}, "main": {"atoms": 216, "nearest_image_Å": 17.7, "matrix": [[-3, -6, -3], [-3, 0, 3], [-3, 0, -3]], "k_point": [0.23, -0.23, -0.25]}, "large": {"atoms": 512, "nearest_image_Å": 23.6}}}, "run_times": ["search of many r²SCAN relaxations, four at a time, in the small cell, 9 runs (64 atoms): 807 to 1,978 s each on 16 vCPUs (AMD EPYC).", "r²SCAN relaxation, in the main cell, 22 runs: 4 to 13 s each on one H100.", "HSE06 band edges, in the primitive cell (2 atoms): 10 s on 32 vCPUs (AMD EPYC).", "r²SCAN band edges, in the primitive cell, 2 runs (2 atoms): 5 to 24 s each on 32 vCPUs (AMD EPYC).", "HSE06 relaxation, in the main cell, 2 runs: 12 to 14 s each on one H100.", "r²SCAN single point, in the main cell on 2×2×2 k-points, 10 runs: 8 to 15 s each on one H100.", "r²SCAN single point, in the main cell: 4 s on one H100.", "r²SCAN relaxation, in the large cell, 2 runs: 12 to 16 s each on one H100."]}